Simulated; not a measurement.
{"formula": "Y3SbAs2", "space_group": "P-3m1", "property": "relaxed structure and formation energy", "method": {"name": "r²SCAN+rVV10", "program": "dft"}, "notes": ["A learned potential took the relaxation's first steps, and DFT finished it. No distortion of lower symmetry was looked for, except any that an order of spins or orbitals brings, so the crystal may be unstable against one.", "The values with spin–orbit coupling rest on a further run, with no atom moved. All the others leave it out.", "The hull is built from a list of measured and predicted phases of these elements, in the same method. Most of those were relaxed by a learned potential and then loosely by DFT, which in a few left the potential's cell as it was.", "In our tests the cohesive energies of 22 transition metals missed by 0.4 eV per atom on average, and a compound carries its elements' errors in proportion.", "The states at the Fermi level are averaged over about 0.1 eV.", "A label such as Y1 counts that element's sites, in the structure's order.", "The formation energy is relative to hcp Y (ferromagnetic in r²SCAN+rVV10, unlike the real metal; the moments lower that metal by about 40 meV per Y atom), rhombohedral Sb and grey As.", "Our list of phases has no other structure of this formula, so none was compared."], "structure": {"cell": {"a": 4.176, "c": 10.346}, "sites": [["Y", "1a", 0, 0, 0], ["Y", "2d", "1/3", "2/3", 0.3179], ["Sb", "1b", 0, 0, 0.5], ["As", "2d", "1/3", "2/3", 0.8397]], "relaxed_in": "r²SCAN+rVV10", "before_relaxation": {"source": "a calculated one from the Open Quantum Materials Database", "space_group": "P-3m1", "cell": {"a": 4.192, "c": 10.381}, "sites": [["Y", "1a", 0, 0, 0], ["Y", "2d", "1/3", "2/3", 0.3177], ["Sb", "1b", 0, 0, 0.5], ["As", "2d", "1/3", "2/3", 0.8394]]}}, "values": {"formation_energy_eV_per_atom": -1.671, "energy_above_hull_meV_per_atom": 18, "cohesive_energy_eV_per_atom": 5.33, "band_gap_eV": 0.0, "states_at_fermi_level_per_eV_per_atom": 0.11, "unenhanced_sommerfeld_coefficient_mJ_per_K2_per_mol_of_atoms": 0.27, "density_g_per_cm3": 5.72, "volume_Å3_per_atom": 26.04, "magnetic_order": "none", "formation_energy_with_spin_orbit_eV_per_atom": -1.673, "band_gap_with_spin_orbit_eV": 0.0, "states_at_fermi_level_with_spin_orbit_per_eV_per_atom": 0.12, "dimensions_of_bonding": 3, "is_polar": false, "nearest_neighbours_Å": {"Y–As": 2.91, "Y–Sb": 3.06}, "neighbours": {"Y1": "6 As at 2.93 Å [YAs₆ octahedron]", "Y2": "3 As at 2.91 Å and 3 Sb at 3.06 Å", "Sb": "6 Y at 3.06 Å [octahedron, angles 86 to 94°]", "As": "6 Y (3 at 2.91 and 3 at 2.93 Å) [AsY₆ octahedron]"}, "lowest_mixture_of_other_formulas": [{"formula": "YAs", "space_group": "Fm-3m", "share_of_atoms": 0.667, "formation_energy_eV_per_atom": -1.831, "structure_is_from": "the Materials Project"}, {"formula": "YSb", "space_group": "Fm-3m", "share_of_atoms": 0.333, "formation_energy_eV_per_atom": -1.405, "structure_is_from": "the Materials Project"}], "energy_above_that_mixture_meV_per_atom": 18}, "notes_on_the_results": {"notes": ["Through its 6 As, Y1 shares edges with 12 Y, and corners with 6 Y (Y–As–Y 180°). Through its 3 As, Y2 shares edges with 3 Y, and corners with 9 Y (Y–As–Y 92 to 180°). That count leaves out Sb.", "No lower state came from starting with parallel spins.", "Its electrons could fill whole bands, but these overlap the next by at least 0.95 eV."], "on_the_method": {"known_error": "On compounds with a large volume per atom in our tests, it missed measured formation enthalpies by 0.06 eV per atom and volumes by 1.7% on average. Its competing phases and elements may have used any of our builds. Put on one zero, their energies agreed within 0.13 meV per atom in nine of ten, but about one magnetic run in fifty ended in another state."}}, "run_times": {"relaxation_and_ground_state": ["The learned potential PET-MAD, first guess at the structure, which DFT may not use (6 atoms): 9 s on 4 vCPUs (Intel Xeon).", "r²SCAN+rVV10 single point, 5 runs (6 atoms): from 6 s (243 k-points, light settings) to 12 s (576 k-points) on 4 vCPUs (AMD EPYC), summing to 46 s.", "r²SCAN+rVV10 relaxation (6 atoms, 243 k-points, 5 steps): 7 s on 16 vCPUs (AMD EPYC).", "r²SCAN+rVV10 single point with band energies (6 atoms, 400 k-points, bands at 192 k-points): 7 s on 16 vCPUs (AMD EPYC).", "r²SCAN+rVV10 single point with density of states (6 atoms, 144 k-points, 1,152-point k-mesh for the density of states): 13 s on 4 vCPUs (Intel Xeon).", "r²SCAN+rVV10+SOC single point with density of states (6 atoms, 144 k-points, 1,152-point k-mesh for the density of states): 12 s on 16 vCPUs (AMD EPYC).", "Together these used 11 vCPU-minutes."]}}